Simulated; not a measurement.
{"formula": "BaB6", "space_group": "Pm-3m", "property": "the elastic constants, and the bulk, shear and Young's moduli", "method": {"name": "small strains, starting from the crystal as relaxed in r²SCAN+D3", "program": "our DFT code", "run_in": "r²SCAN+D3", "as_run": ["Our DFT code strained the relaxed crystal, in r²SCAN+D3."], "in_general": "The cell is strained slightly along each independent direction, its atoms are relaxed, and the elastic constants are read from the stresses, in the ground state's own method and magnetic order. The moduli are Hill's means for a dense polycrystal at 0 K. They say how a perfect crystal gives at first, and nothing of when it yields or breaks. Our DFT code, VASP or ABINIT gives the forces and stresses, and our own scripts fit the constants to them. Outside our DFT code they also relax the atoms, and they correct VASP's stress for its cutoff."}, "notes": ["Our DFT code strained the relaxed crystal, in r²SCAN+D3."], "structure": {"cell": {"a": 4.253}, "sites": [["Ba", "1a", 0, 0, 0], ["B", "6f", 0.2055, 0.5, 0.5]], "relaxed_in": "r²SCAN+D3", "starting_structure": "a measured one from the Crystallography Open Database"}, "values": {"bulk_modulus_in_GPa": 153, "shear_modulus_in_GPa": 142, "Young's_modulus_in_GPa": 326}, "notes_on_the_results": {"notes": ["Elastic constants in GPa (atoms relaxed under strains of about 1%): C₁₁ = 406, C₁₂ = 26.0, C₄₄ = 117.", "A polycrystal, by Hill's mean: bulk modulus 153 GPa, shear modulus 142 GPa, Young's modulus 326 GPa, Poisson's ratio 0.14."]}, "run_times": {"this_calculation": ["Our DFT code, r²SCAN+D3 relaxation in a fixed cell for the elastic constants, 2 runs (7 atoms, 16×16×16 k-mesh): 30 s (3 steps) and 54 s (4 steps) on 16 vCPUs (Intel Xeon)."]}}